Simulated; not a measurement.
{"formula": "Li2Ti2CoRhSn2", "space_group": "P-4m2", "property": "refractive index and optical absorption", "method": {"name": "r²SCAN by independent particles, moved to HSE06's gap, without excitons, local fields, phonons or spin–orbit coupling", "program": "dft", "known_error": "In our tests on 54 crystals with direct gaps over 1.2 eV, it missed the refractive index measured below the gap by 3% on average, while Abbe numbers were about a quarter too high, and absorption near the edge was often only half the measured."}, "notes": ["The onsets share the error of HSE06's gap. In our tests on eight compounds of Cr, Fe, Co or Ni without moments, HSE06's gap was always wider than the measured one, by 0.5 to 2.3 eV, about as much as it lay above plain r²SCAN's.", "Coordinates of k are in the reciprocal axes of the conventional cell.", "The remaining notes are on the crystal's structure and ground state.", "r²SCAN puts the magnetic metals Cr, Fe and Co too low in energy beside many of their compounds, so one that has been made can seem unstable, most of all where that element is among its competing phases.", "In an intermetallic compound, boride, carbide or silicide of a transition metal, the gap in r²SCAN can be too wide as well as too narrow."], "values": {"refractive_index_at_long_wavelengths": 4.34, "electronic_permittivity": 18.8, "refractive_index_at_589_nm": 6.84, "refractive_index_at_589_nm_by_polarisation": {"across c": 7.17, "along c": 6.15}, "birefringence_at_long_wavelengths": 0.027, "birefringence_at_589_nm": 1.024, "abbe_number": null, "onset_of_direct_absorption_at_1_per_μm_eV": 1.72, "onset_above_band_gap_eV": 0.46, "onset_of_direct_absorption_at_10_per_μm_eV": 1.86, "direct_absorption_at_589_nm_per_μm": 61, "efficiency_of_an_ideal_solar_cell_0.5_μm_thick_by_direct_absorption_percent": 19.4}, "structure": {"cell": {"a": 4.352, "c": 6.193}, "sites": [["Li", "1a", 0, 0, 0], ["Li", "1c", 0.5, 0.5, 0.5], ["Ti", "2g", 0, 0.5, 0.2435], ["Co", "1b", 0.5, 0.5, 0], ["Rh", "1d", 0, 0, 0.5], ["Sn", "2g", 0, 0.5, 0.7589]], "relaxed_in": "r²SCAN", "starting_structure": "a calculated one from the Open Quantum Materials Database"}, "ground_state": {"method": "r²SCAN", "program": "dft", "energy_above_hull_meV_per_atom": 17, "magnetic_order": "none"}, "notes_on_the_results": {"notes": ["Every transition is moved up by 0.35 eV, which makes the least direct gap 1.65 eV, as in HSE06. The band gap in HSE06 is 1.26 eV, and without phonons nothing is absorbed between the two.", "The transition across r²SCAN's least direct gap, at a point near k = (0.21, 0, 0), is forbidden or nearly so: its Kane energy 2|p|²/m is under 0.01 eV. The first transition at that point whose mean Kane energy is 1 eV or more lies 2.19 eV higher.", "The polarisations' onsets lie close together: their spread, from where one reaches 1 per μm to where all do, is 0.03 eV.", "Up to 9 eV, the mean ε₂, smoothed by 0.1 eV, has peaks of 37 at 2.3 eV, 20 at 4.0 eV and 5.7 at 8.5 eV.", "Light of 589 nm lies above the direct gap, so the index there is the real part of a complex one, which we haven't tested and which can change fast with the wavelength. The mean index doesn't rise from 656 nm to 486, where it is 6.86 and 4.23, so it has no Abbe number.", "Sunlight (AM1.5G) offers 37.1 mA/cm² above the band gap of 1.26 eV, of which a film 500 nm thick on a mirror, with no reflection at its front, absorbs 22.1 by direct transitions. With only the radiative loss of a perfect absorber with that gap, a film's efficiency would be 19.4%. With so indirect a gap a real film also absorbs with a phonon's help, as silicon does, and could be far more efficient."]}, "run_times": {"this_property": ["HSE06 single point with band energies (8 atoms, 108 k-points, bands at 8 k-points): 18 s on 16 vCPUs (Intel Xeon).", "r²SCAN single point with independent-particle optics (8 atoms, 256 k-points, 92 bands, k·p interpolation between the k-points): 64 s on 4 vCPUs (Intel Xeon).", "r²SCAN single point with independent-particle optics (8 atoms, 256 k-points, 1 k-point for the optics, 32 empty bands): 23 s on 4 vCPUs (Intel Xeon).", "Together these used 11 vCPU-minutes."]}}